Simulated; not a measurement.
{"formula": "ZnO", "space_group": "P6_3mc", "property": "point defect", "of": {"defect": "Si on Zn's site"}, "method": {"name": "r²SCAN supercell at one k-point, searched from several starting structures in PBEsol, corrected for its size, and set against HSE06's band edges, with the energies of the states that are stable or nearly so from a larger supercell of 140 atoms", "program": "VASP 6.6.1, with our DFT code for the band edges and the permittivity, and pydefect 0.10.1 for the correction", "known_error": "This sort of defect wasn't checked systematically, but donors' levels deeper than 0.1 eV were 0.4 eV from measured ones on average, and anion vacancies' 0.6 eV; formation energies were 0.5 eV off for Schottky and Frenkel pairs, nearly all in halides, and a like calculation of neutral oxygen vacancies was 0.8 eV off; those tests had no larger supercell."}, "notes": ["Charges from +2 to 0 were calculated, in a supercell of 72 atoms whose images lie 9.7 Å apart. There, at one mean-value k-point, away from Γ, VASP relaxed eight defect structures with PBEsol, and then, with r²SCAN, the best at each charge that the defect held. A relaxation stops, often at its first step in the second functional, once it is predicted to gain under 4 meV more in the first or 8 meV in the second, and that gain is counted. One that runs out of steps may have up to 50 meV left. The size correction (after Kumagai and Oba) uses a static permittivity of 8.8 to 9.7 by axis.", "The remaining notes are on the crystal's structure and ground state.", "The gap of an oxide of Zn, Cd, In or tetravalent Sn in r²SCAN is often half the real one."], "caution": "Some of these results are doubtful; see the notes after them.", "structure": {"cell": {"a": 3.235, "c": 5.212}, "sites": [["Zn", "2b", "1/3", "2/3", 0], ["O", "2b", "1/3", "2/3", 0.3795]], "relaxed_in": "r²SCAN", "starting_structure": "a measured one from the Crystallography Open Database"}, "values": {"host_band_gap_eV": 2.53, "stable_charges": [2, 1, 0], "further_charges_may_be_stable": true, "transition_levels": [{"charges": "+2/+1", "above_valence_band_eV": 2.4, "below_conduction_band_eV": 0.13, "kind": "shallow donor"}, {"charges": "+1/0", "above_valence_band_eV": 2.49, "below_conduction_band_eV": 0.03, "kind": "shallow donor"}], "formation_energy_with_fermi_level_at_valence_band_top_eV": {"+2": -4.06, "+1": -1.67, "0": 0.83}, "formation_energy_with_fermi_level_in_mid_gap_eV": -1.54, "growth_for_these_energies": {"favours_the_defect": "most", "chemical_potentials_from_elements_at_0_K_eV": {"Si": -2.75, "Zn": 0.0}, "in_equilibrium_with": ["elemental Zn", "solid Zn₂SiO₄ from the Materials Project"]}}, "ground_state": {"method": "r²SCAN", "program": "our DFT code", "energy_above_hull_meV_per_atom": 0, "magnetic_order": "none"}, "notes_on_the_results": {"notes": ["Aligned by the mean electrostatic potential, HSE06's valence-band top lies 0.92 eV below r²SCAN's, and its conduction-band bottom 0.38 eV above r²SCAN's, whose gap is 1.23 eV with the supercell's settings. Unless it is said below, a deep level stays put while those edges move, so its depth changes by that edge's shift.", "With r²SCAN, VASP also relaxed the states that are stable or nearly so in a larger supercell, of 140 atoms whose images lie 12.4 Å apart, and corrected them likewise. That changed their energies by −0.10 eV at +2. The results include those changes, while the structures and any other state's energy are the first cell's. Counting from the valence-band top, the first cell alone gave (+2/+1) shallow, about 0.13 eV from the conduction-band bottom by a hydrogen-like model; (+1/0) shallow, about 0.034 eV from the conduction-band bottom by a hydrogen-like model.", "The level (+2/+1) is shallow: no deeper state of its electron was found by a search that began in PBEsol, and a hydrogen-like model with a calculated band mass of 0.2 free-electron masses binds it by roughly 0.13 eV. The level (+1/0) is shallow: no deeper state of its electron was found by a search that began in PBEsol, and a hydrogen-like model with a calculated band mass of 0.2 free-electron masses binds it by roughly 0.034 eV.", "At a charge of +2, it has 4 O at 1.66 Å, where Zn had 4 O at 1.97 Å.", "No run was made at a negative charge, since the search stops where PBEsol shows no level of the defect's own for more electrons, so such a state isn't ruled out.", "O₂ is taken as no richer than at 1000 K and 1 bar, and all else is at 0 K. With the Fermi level less than 2.03 eV above the valence-band top its energy is below zero, so it would form until it had pushed the Fermi level back.", "Only the nearest neighbours are listed, so longer bonds may be left out. HSE06 often makes so wide a gap too narrow, by a few tenths of an eV or, in the widest, by over 2 eV, so levels may lie further from one edge or both than is given, and one just inside the true gap may be missed. The edges' error also passes into the formation energies of charged states, and of those with a shallow or localised carrier."]}, "run_times": {"this_property": ["Our DFT code, r²SCAN single point (4 atoms, 245 k-points): 4 s on 4 vCPUs (Intel Xeon Platinum 8488C).", "Our DFT code, HSE06 single point with band energies (4 atoms, 405 k-points, bands at 1 k-point): 16 s on 16 vCPUs (AMD EPYC).", "Our DFT code, r²SCAN single point with band energies (4 atoms, 486 k-points, bands at 4 k-points): 6 s on 4 vCPUs (Intel Xeon Platinum 8488C).", "Our DFT code, r²SCAN DFPT Γ-point phonons, permittivity and Born charges with their ground state (4 atoms, 600 k-points, 600-point k-mesh for the density and further k-points of its own for the field's response): 44 s on 4 vCPUs (Intel Xeon).", "pydefect, finite-size charge corrections, 5 runs: 2 to 3 s each on 4 vCPUs, summing to 11 s.", "Its runs, timed or not, include those on the perfect crystal, and any on an element, but not those behind its hull of competing phases."]}}